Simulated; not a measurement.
{"formula": "Ti5Te8", "space_group": "C2/m", "property": "Bader charges", "method": {"name": "r²SCAN+rVV10, with Bader's analysis of the density", "program": "our DFT code", "known_error": "In our tests on over 100 crystals, our DFT code's and VASP's mean charges of an element differed by 0.01 e in the median, and by about 0.3 e at most, in perchlorates, where our DFT code's match a calculation with all the electrons."}, "notes": ["Sites are numbered by element in the order of the structure's list, and are given only where an element's atoms differ by 0.05 e or more.", "A Bader charge is not an oxidation state: in a salt it's usually smaller, and in an alloy it also counts how the atoms share the space.", "Our own script averages the atoms' charges, and gives any maximum of the density on a bond between two like atoms of a non-metal or metalloid to those atoms.", "Electrons between the atoms, as in an electride, count as an atom's unless the density has a maximum there.", "The values leave out spin–orbit coupling.", "The remaining notes are on the crystal's structure and ground state.", "r²SCAN+rVV10 can give a metal moments that are too large, or that the real one lacks, and can choose the wrong order."], "structure": {"cell": {"a": 12.683, "b": 7.847, "c": 9.167, "beta": 132.86}, "sites": [["Ti", "2a", 0, 0, 0], ["Ti", "4h", 0, 0.2846, 0.5], ["Ti", "4i", 0.2558, 0, 0.0218], ["Te", "4i", 0.0347, 0, 0.3351], ["Te", "4i", 0.4477, 0, 0.6748], ["Te", "8j", 0.2056, 0.2548, 0.1727]], "relaxed_in": "r²SCAN+rVV10", "starting_structure": "a calculated one from the Materials Project"}, "values": {"mean_charges_e": {"Ti": 1.42, "Te": -0.88}, "charges_of_unlike_sites_e": {"Te1": -0.89, "Te2": -0.84, "Te3": -0.9}, "mean_basin_volumes_Å3": {"Ti": 11.4, "Te": 34.7}}, "ground_state": {"method": "r²SCAN+rVV10", "program": "our DFT code", "energy_above_hull_meV_per_atom": 0, "magnetic_order": "antiferromagnetic"}, "run_times": {"this_property": ["Our DFT code, r²SCAN+rVV10 single point with Bader charges (26 atoms, 128 k-points, spin-polarised): 2.2 min on 16 vCPUs (AMD EPYC)."]}}